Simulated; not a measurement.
{"formula": "Nb5Rh6Au", "space_group": "Immm", "property": "optical response and colour of a metal", "method": {"name": "r²SCAN", "program": "dft", "known_error": "In our tests on 21 metals, its reflectance near 633 nm missed the measured one by 4 percentage points in the median, but by 19 to 28 in copper, TiN and AuAl₂, and in an earlier test by 38 in VN."}, "notes": ["The spectrum is that of independent particles, without local fields or spin–orbit coupling. The free electrons' damping isn't calculated, but taken as 0.1 eV. The transitions between bands are smeared by 0.1 eV, and their lifetimes, which would smooth peaks and dips, are left out.", "A reflectance is a flat surface's at normal incidence, and the colour is that of its mirror reflection in daylight. They and ε are means over polarisations. The film is free-standing and has that mean ε, and the sunlight is AM1.5G. The sphere is far smaller than the wavelength, and a value for a range is a mean over photon energy.", "The lowest plasmon is taken as the first energy at which ε₁ rises through zero with an ε₂ under 2, or under 5 if that zero is sharp. The strongest peak of energy loss can lie far higher. Over 8 eV ε₁ often grazes zero, so the plasmon can be many eV wide, and another zero could have counted. Its energy hasn't been tested against measurement."], "values": {"unscreened_plasma_energy_of_free_electrons_eV": 3.31, "least_unscreened_plasma_energy_over_polarisations_eV": 2.74, "polarisation_of_plasmon_and_onset": "along a", "lowest_plasmon_eV": 12.15, "interband_onset_eV": null, "reflectance_percent": {"450 nm": 60, "550 nm": 62, "633 nm": 62, "650 nm": 62}, "permittivity_at_633_nm": {"ε1": -1.5, "ε2": 33}, "interband_ε2": {"0.5 eV": 117, "0.75 eV": 92, "1 eV": 65, "1.25 eV": 49, "1.5 eV": 40, "2 eV": 32, "3 eV": 24, "5 eV": 11}, "plasmonic_quality_−ε1/ε2_at_633_nm": 0.04, "colour_CIELAB": {"L*": 83, "a*": 0, "b*": 1, "C*": 1}, "sunlight_absorbed_by_an_opaque_piece_percent": 34, "daylight_through_a_10_nm_film_percent": 13, "width_of_hyperbolic_range_eV": 0.0, "absorption_of_a_small_sphere_in_water_um2_per_um3": {"400 to 700 nm": 9.3, "700 to 1350 nm": 3.2}, "mean_interband_ε2_from_800_to_2500_nm": 69}, "structure": {"cell": {"a": 4.043, "b": 7.643, "c": 12.086}, "sites": [["Nb", "2a", 0, 0, 0], ["Nb", "4i", 0, 0, 0.3304], ["Nb", "4j", 0.5, 0, 0.1553], ["Rh", "4h", 0, 0.2463, 0.5], ["Rh", "8l", 0, 0.2523, 0.1689], ["Au", "2d", 0.5, 0, 0.5]], "relaxed_in": "r²SCAN", "starting_structure": "a calculated one from the Alexandria database"}, "ground_state": {"method": "r²SCAN", "program": "dft", "energy_above_hull_meV_per_atom": 30, "magnetic_order": "none"}, "notes_on_the_results": {"notes": ["The free electrons' plasma energy is 3.31 eV (4.0 along a, 3.1 along b and 2.7 along c). The plasmon is given for light polarised along a, where the crystal conducts best. That polarisation's ε₁ first rises through zero at 0.65 eV, but with an ε₂ of 87 that is too damped to count as a plasmon. The lowest zero that is sharp, or has little loss, is the plasmon at 12.15 eV.", "For light polarised along a, the ε₂ of the transitions between bands is already over 1 at 0.3 eV, the lowest energy that is looked at, so no onset is given. A clear window, in which it stays under 1 just above the plasmon, is looked for only where the plasmon lies under 5 eV.", "At 633 nm, by axis, ε is −7.3 + 35i along a, 2.5 + 31i along b and 0.39 + 31i along c. Depending on the polarisation, it reflects 66% along a, 59% along b and 60% along c, a contrast of 7 points.", "The absorption of a small sphere of it in water has no strong, clear peak between 0.5 and 5 eV, but rises to 43 μm² per μm³ by 5 eV. The sphere's plasmon needs ε₁ near −3.5 and a small ε₂.", "From 2.34 eV to 3.34 eV, ε₁ is negative for one polarisation and positive for another, and that is the widest of several such stretches. But to count as hyperbolic it has to be larger in size than ε₂ in both, and no such range is 0.05 eV wide. Within that stretch it comes nearest at 2.56 eV, where ε is −6.3 + 27i along a, 4.9 + 23i along b and −6.9 + 30i along c."]}, "run_times": {"this_property": ["r²SCAN single point with independent-particle optics (12 atoms, 324 k-points, 162-point k-mesh for the optics, 206 bands, k·p interpolation between the k-points): 3.0 min on 4 vCPUs (AMD EPYC)."]}}